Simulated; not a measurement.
{"material": "amorphous SiO₂/largely crystalline HfO₂ with an oxide layer of 50% C and 50% Gd", "family": "dipole layers between amorphous silica and largely crystalline hafnia", "design": {"dopant": "Gd", "codopant": "C", "share": 50}, "added_cations_1e14_per_cm2": {"C": 3.63, "Gd": 3.63}, "method": "Learned potentials made this structure. NEP89 quenched the two films, and PET-MAD relaxed them, and then, with every mass set to 25 u, melted the middle of the stack at 5000 K, held it at 3200 K for 4.5 ps, cooled it to 1400 K in 9 ps and then to 100 K, and relaxed it. r²SCAN in VASP at 420 eV (PAW, Γ point, dipole correction) then relaxed it for up to 12 steps, towards 0.12 eV/Å. Atoms tagged 0 stayed where the potentials put them, and those tagged 2 moved as one body. A threshold shift is the vacuum step of a blank, which is the same stack with a layer of HfO₂, less this stack's. The learned potential is poor for open 4f shells, so it melted Y in place of Gd, and only the DFT relaxation tells the two apart. There Gd is trivalent, with its 4f electrons held in the core, so their levels are left out of the gap. In trials with C alone, no chain of bonds joined the silica to the hafnia in 12 of 16 cells. The shift of such a cell is that of two separate faces with the oxide between them, and not of a bonded gate stack. About half of the carbon was free CO₂. Our DFT code has no PAW file of Eu, Gd or Yb with 4f in the core, so VASP calculated these cells. The undoped ones are our DFT code's.", "check_against_measurements": "This method missed its check: for six elements, differences between mean shifts were 0.32 V off, where 0.25 was allowed and predicting no change gives 0.44. That supports a large change's direction, and not its size. The other quantities are unchecked. No measured shift was compared for C. Measured with Gd alone, in other stacks: about −0.35 V from a cap of unknown dose, though +0.11 V without the gate's silicon overlayer (Caraveo-Frescas et al., Applied Physics Letters, 2012).", "limits": "There is no silicon channel, gate metal or fixed charge, and the layer was put at the interface by hand. The potentials have no explicit long-range electrostatics. PET-MAD's energies favour large dipoles more than r²SCAN's do, so it probably exaggerates differences between layers. The slab's free faces can set its gap. The melt's height is fixed by an assumed volume for each oxide, which the added thickness mostly repeats.", "note": "This is one small glass. Its step scatters from glass to glass by 0.6 to 1.2 V, depending on the layer, so only the mean of many is a prediction. A state's shares are of its weight inside VASP's PAW spheres, and another division would give other shares.", "zero_of_the_shifts": "The blank only adds HfO₂ to HfO₂, which should shift nothing, yet its vacuum step lies 0.26 ± 0.05 V from that of the stack with no layer, for an unknown cause. So the zero of these shifts is unsure by about that much, and those from the blank were mostly more negative than the measured ones.", "threshold_shift_of_all_cells_V": {"mean": -0.53, "standard_error": 0.09, "cells": 125, "mean_from_the_stack_with_no_layer": -0.276}, "r2SCAN": {"vacuum_step_hafnia_less_silica_eV": -2.519, "slab_gap_eV": 1.907, "highest_filled_state_shares": {"O": 0.98, "Si": 0.02, "Hf": 0.0, "Gd": 0.0, "C": 0.0}, "lowest_empty_state_shares": {"O": 0.15, "Si": 0.0, "Hf": 0.85, "Gd": 0.0, "C": 0.0}, "threshold_shift_V": 0.678, "largest_force_left_eV_per_angstrom": 0.483, "dopants": {"C": {"effective_coordination_number": 2.48, "oxygen_bond_angstrom": 1.229, "share_of_its_oxygens_on_Si": 0.0, "share_of_its_oxygens_on_Hf": 0.2}, "Gd": {"effective_coordination_number": 5.09, "oxygen_bond_angstrom": 2.269, "share_of_its_oxygens_on_Si": 0.18, "share_of_its_oxygens_on_Hf": 0.64}}, "Si_O_Si_bridges": 46, "oxygens_on_one_Si": 4, "O_O_bonds": 0}, "structure_from_the_learned_potentials": {"cell_angstrom": [10.5, 10.5, 30.0], "elements": "O Si O Si O O Si Si O Si O Si O O O O Si O O O O Si Si O O O Si O O O O O Si O O O O Si O O O O Si O O Si Si Si O O O Si O O Si O O O O O O Si Si O O O O O Si Si Si Si O Hf O O Hf O O O Hf Hf O O O Hf O Hf O Hf O O Hf O O O O Hf O O O O O Hf Hf O O Hf Hf O O Hf Hf O Hf O O Hf O O O O O O O O Hf O Hf O Hf O O O O O O Hf O O O Hf Hf Hf O O O Gd O O O O O Gd Gd O O O O C O O Gd C C C", "tags": "0011100001111100010101111001100101010111011010111111001101100000000000111122222221121211112122221211111121212222222221211112222111221212111121111111111111111111111111", "positions_angstrom": [[10.264, 2.8, 5.495], [2.263, 7.018, 7.039], [4.9, 5.09, 12.913], [7.205, 0.445, 12.228], [3.491, 6.537, 11.141], [3.798, 2.827, 8.284], [10.419, 5.594, 7.535], [8.931, 3.667, 6.004], [3.517, 6.931, 6.036], [6.654, 8.282, 13.217], [5.47, 1.893, 9.945], [4.104, 2.768, 9.859], [7.868, 4.344, 11.707], [4.055, 10.228, 10.349], [2.628, 7.058, 8.62], [5.298, 7.05, 7.86], [6.586, 6.3, 8.452], [7.697, 9.524, 12.963], [7.691, 7.498, 8.517], [8.86, 6.622, 10.671], [1.378, 5.684, 6.856], [0.851, 4.921, 12.038], [4.626, 10.304, 13.413], [8.984, 2.55, 9.944], [1.261, 0.093, 10.997], [4.754, 1.205, 6.343], [3.985, 2.627, 6.68], [6.803, 10.392, 10.742], [9.739, 7.122, 15.657], [5.816, 10.239, 8.313], [1.142, 0.468, 6.125], [5.174, 8.847, 12.835], [9.658, 3.0, 8.565], [3.219, 0.261, 12.746], [2.437, 2.69, 6.131], [2.388, 4.431, 12.444], [10.167, 6.987, 8.311], [7.551, 5.869, 11.244], [4.268, 4.198, 10.514], [5.818, 0.86, 12.998], [7.506, 3.908, 5.217], [1.487, 8.169, 10.587], [5.524, 0.273, 9.826], [3.308, 9.922, 7.435], [10.378, 3.553, 11.894], [5.055, 7.336, 6.273], [0.691, 9.432, 10.009], [9.078, 7.569, 9.37], [6.481, 5.82, 10.012], [8.251, 1.704, 12.238], [9.605, 9.013, 9.919], [3.754, 5.056, 11.803], [1.452, 8.335, 6.531], [1.031, 9.946, 8.532], [2.203, 6.791, 10.182], [1.186, 5.572, 10.522], [5.306, 8.948, 6.049], [0.237, 5.943, 13.063], [7.032, 6.816, 12.54], [5.923, 6.235, 5.407], [10.247, 4.506, 8.717], [1.723, 9.815, 7.11], [6.281, 4.722, 5.979], [6.855, 5.044, 7.468], [4.933, 3.802, 6.051], [8.547, 2.899, 7.386], [9.44, 5.187, 6.314], [0.447, 2.175, 7.98], [0.943, 2.064, 6.41], [4.836, 10.209, 7.008], [2.833, 0.494, 11.177], [8.892, 3.054, 11.499], [0.672, 2.571, 20.907], [7.696, 9.16, 19.435], [0.705, 6.349, 24.719], [0.7, 8.791, 24.781], [9.455, 2.403, 24.358], [2.451, 6.398, 22.76], [4.201, 6.348, 24.718], [2.452, 1.151, 22.776], [2.451, 7.644, 24.35], [0.73, 9.553, 19.09], [4.362, 2.5, 20.648], [9.452, 9.123, 22.968], [9.456, 2.79, 18.966], [5.954, 2.403, 24.358], [2.665, 0.16, 19.021], [5.963, 1.234, 20.744], [5.941, 5.004, 19.189], [2.598, 6.566, 20.646], [5.949, 6.402, 22.76], [4.408, 10.15, 15.01], [0.704, 4.986, 23.242], [2.452, 3.869, 22.961], [7.703, 8.791, 24.783], [0.703, 3.548, 24.777], [7.758, 0.023, 21.14], [9.452, 7.647, 24.351], [8.94, 2.595, 15.964], [4.352, 9.344, 17.411], [5.949, 7.934, 19.102], [7.471, 2.525, 20.44], [4.183, 5.201, 21.101], [9.331, 6.573, 20.67], [4.202, 10.237, 23.259], [0.713, 0.04, 20.915], [9.455, 6.399, 22.764], [4.11, 3.995, 19.307], [7.704, 10.239, 23.261], [5.954, 3.873, 22.963], [7.704, 1.106, 24.736], [2.453, 2.401, 24.359], [0.702, 10.238, 23.259], [9.456, 3.869, 22.959], [7.706, 4.985, 23.24], [0.706, 1.104, 24.735], [4.2, 8.789, 24.779], [9.422, 1.486, 20.574], [4.204, 1.103, 24.734], [3.482, 2.348, 16.004], [2.655, 5.385, 19.024], [7.806, 9.059, 17.414], [4.263, 7.717, 20.914], [5.954, 9.127, 22.971], [7.706, 3.548, 24.773], [5.953, 1.155, 22.776], [5.952, 7.645, 24.35], [7.653, 7.724, 20.902], [7.837, 4.09, 19.136], [9.33, 5.427, 19.024], [4.202, 4.985, 23.242], [2.451, 9.124, 22.968], [5.999, 10.47, 19.227], [9.453, 1.15, 22.778], [3.51, 6.65, 15.228], [7.701, 6.35, 24.714], [2.202, 8.171, 19.466], [2.439, 1.469, 20.597], [7.739, 5.204, 21.066], [4.172, 10.484, 21.131], [4.202, 3.546, 24.775], [6.09, 9.361, 16.293], [4.253, 9.188, 19.467], [5.962, 6.535, 20.605], [4.696, 4.215, 15.91], [2.914, 2.021, 10.668], [0.717, 5.617, 21.014], [8.961, 0.503, 16.769], [9.659, 9.348, 15.023], [6.962, 0.492, 15.956], [9.786, 8.189, 19.556], [6.524, 7.872, 14.828], [2.429, 2.794, 19.034], [0.707, 4.084, 19.261], [2.917, 0.32, 16.708], [7.652, 4.117, 14.953], [1.777, 5.365, 16.078], [9.276, 0.164, 19.014], [7.552, 3.885, 17.143], [2.635, 5.991, 15.631], [0.776, 10.217, 17.18], [4.808, 2.897, 17.693], [5.943, 5.468, 14.595], [4.331, 3.15, 16.5], [9.698, 8.22, 15.331], [8.066, 3.516, 15.993]]}, "structure_after_r2SCAN": {"cell_angstrom": [10.5, 10.5, 30.0], "elements": "O Si O Si O O Si Si O Si O Si O O O O Si O O O O Si Si O O O Si O O O O O Si O O O O Si O O O O Si O O Si Si Si O O O Si O O Si O O O O O O Si Si O O O O O Si Si Si Si O Hf O O Hf O O O Hf Hf O O O Hf O Hf O Hf O O Hf O O O O Hf O O O O O Hf Hf O O Hf Hf O O Hf Hf O Hf O O Hf O O O O O O O O Hf O Hf O Hf O O O O O O Hf O O O Hf Hf Hf O O O Gd O O O O O Gd Gd O O O O C O O Gd C C C", "tags": "0011100001111100010101111001100101010111011010111111001101100000000000111122222221121211112122221211111121212222222221211112222111221212111121111111111111111111111111", "positions_angstrom": [[10.264, 2.8, 5.495], [2.263, 7.018, 7.039], [4.976, 5.097, 12.947], [7.371, 0.398, 12.121], [3.539, 6.532, 11.147], [3.798, 2.827, 8.284], [10.419, 5.594, 7.535], [8.931, 3.667, 6.004], [3.517, 6.931, 6.036], [6.844, 8.219, 13.087], [5.519, 1.906, 9.93], [4.142, 2.771, 9.857], [7.929, 4.291, 11.711], [4.155, 10.212, 10.372], [2.628, 7.058, 8.62], [5.298, 7.05, 7.86], [6.586, 6.3, 8.452], [7.875, 9.466, 12.816], [7.691, 7.498, 8.517], [8.936, 6.544, 10.595], [1.378, 5.684, 6.856], [0.892, 4.96, 12.119], [4.826, 10.193, 13.224], [9.036, 2.549, 9.961], [1.337, 0.075, 10.998], [4.754, 1.205, 6.343], [3.985, 2.627, 6.68], [6.952, 10.405, 10.623], [9.64, 6.473, 15.578], [5.816, 10.239, 8.313], [1.142, 0.468, 6.125], [5.379, 8.755, 12.631], [9.658, 3.0, 8.565], [3.337, 0.165, 12.745], [2.437, 2.69, 6.131], [2.444, 4.46, 12.501], [10.167, 6.987, 8.311], [7.641, 5.791, 11.162], [4.303, 4.183, 10.554], [5.948, 0.81, 12.822], [7.506, 3.908, 5.217], [1.532, 8.169, 10.588], [5.602, 0.289, 9.811], [3.308, 9.922, 7.435], [10.46, 3.556, 11.936], [5.055, 7.336, 6.273], [0.724, 9.423, 10.015], [9.091, 7.576, 9.354], [6.517, 5.768, 9.994], [8.422, 1.634, 12.226], [9.635, 8.994, 9.952], [3.809, 5.062, 11.841], [1.452, 8.335, 6.531], [1.031, 9.946, 8.532], [2.241, 6.782, 10.196], [1.221, 5.58, 10.581], [5.306, 8.948, 6.049], [0.266, 5.928, 13.167], [7.183, 6.736, 12.46], [5.923, 6.235, 5.407], [10.247, 4.506, 8.717], [1.723, 9.815, 7.11], [6.281, 4.722, 5.979], [6.855, 5.044, 7.468], [4.933, 3.802, 6.051], [8.547, 2.899, 7.386], [9.44, 5.187, 6.314], [0.447, 2.175, 7.98], [0.943, 2.064, 6.41], [4.836, 10.209, 7.008], [2.91, 0.457, 11.179], [9.002, 3.024, 11.521], [1.17, 2.768, 20.409], [8.175, 9.36, 19.081], [1.192, 6.601, 24.279], [1.186, 9.043, 24.34], [9.941, 2.655, 23.918], [2.937, 6.65, 22.32], [4.687, 6.6, 24.277], [2.938, 1.403, 22.336], [2.937, 7.896, 23.909], [1.174, 9.744, 18.733], [4.83, 2.735, 20.287], [9.938, 9.375, 22.527], [9.906, 3.03, 18.591], [6.44, 2.655, 23.918], [3.056, 0.365, 18.637], [6.424, 1.472, 20.291], [6.441, 5.24, 18.759], [3.07, 6.761, 20.221], [6.435, 6.654, 22.32], [4.766, 9.972, 14.815], [1.191, 5.238, 22.802], [2.938, 4.121, 22.521], [8.189, 9.043, 24.342], [1.189, 3.8, 24.337], [8.234, 0.262, 20.721], [9.938, 7.899, 23.911], [9.331, 2.409, 15.776], [4.678, 9.386, 17.152], [6.404, 8.144, 18.712], [7.916, 2.74, 19.982], [4.678, 5.401, 20.683], [9.805, 6.756, 20.241], [4.688, 10.49, 22.818], [1.152, 0.27, 20.538], [9.941, 6.651, 22.323], [4.633, 4.226, 18.913], [8.19, 10.491, 22.821], [6.44, 4.126, 22.523], [8.19, 1.358, 24.295], [2.939, 2.653, 23.918], [1.188, 10.49, 22.819], [9.942, 4.121, 22.519], [8.192, 5.237, 22.8], [1.192, 1.356, 24.295], [4.687, 9.041, 24.339], [9.897, 1.698, 20.12], [4.69, 1.355, 24.294], [4.279, 2.266, 15.833], [3.197, 5.631, 18.597], [8.285, 9.038, 17.111], [4.743, 7.898, 20.526], [6.44, 9.379, 22.531], [8.192, 3.8, 24.333], [6.439, 1.407, 22.336], [6.438, 7.897, 23.909], [8.122, 7.92, 20.498], [8.308, 4.288, 18.674], [9.754, 5.653, 18.592], [4.688, 5.237, 22.802], [2.938, 9.376, 22.528], [6.466, 10.635, 18.831], [9.94, 1.402, 22.337], [2.889, 6.215, 15.103], [8.187, 6.603, 24.273], [2.634, 8.396, 19.186], [2.923, 1.718, 20.163], [8.215, 5.414, 20.657], [4.646, 10.726, 20.721], [4.688, 3.798, 24.334], [6.466, 9.276, 16.127], [4.687, 9.382, 19.141], [6.447, 6.74, 20.179], [5.167, 4.32, 15.934], [2.996, 1.991, 10.706], [1.196, 5.826, 20.572], [9.468, 0.224, 16.168], [10.057, 8.59, 14.676], [7.368, 0.288, 15.502], [10.255, 8.401, 19.231], [6.765, 7.792, 14.692], [2.987, 3.028, 18.599], [1.194, 4.308, 18.713], [3.298, 0.322, 16.276], [8.019, 3.674, 14.496], [1.544, 4.585, 16.113], [9.749, 0.356, 18.567], [8.095, 4.077, 16.665], [2.213, 5.395, 15.563], [1.194, 10.142, 16.777], [5.532, 2.88, 17.587], [6.465, 5.289, 14.35], [5.002, 3.135, 16.409], [9.881, 7.484, 15.051], [8.504, 3.358, 15.622]]}, "run_times": ["melt and quench of 2 cells with the learned potential PET-MAD, 64 runs (166 atoms): 3,452 to 7,091 s each on 4 vCPUs (AMD EPYC).", "r²SCAN relaxation in VASP, 126 runs (166 atoms): 1,033 to 8,499 s each on 16 vCPUs (AMD EPYC, Intel Xeon).", "HSE06 single point in VASP, 4 runs (166 atoms): 1,476 to 3,916 s each on 16 vCPUs (AMD EPYC)."]}